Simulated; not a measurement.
{"subject": "A step of wet etching: the Si–Si bond of Si(OH)₂F–SiH₃, attacked in water by H₂O₂, as an oxidant, with 3 further water molecules", "context": "The cluster is a free molecule that stands for one site of silicon, with no lattice to hold it. The etchant is met in peroxide baths. Clusters and etchants are crossed systematically, so this needn't be a workable etch, and one step's rate isn't a film's etch rate.", "cluster_smiles": "O[Si:1](O)(F)[SiH3:2]", "etchant_smiles": "[OH:3][OH:4]", "numbered_atoms": "1 is the centre, 2 leaves it, and 3 or an atom like it attacks, and parts from 4. Protons on N, O, S and halogens are free to move, so the names are of the starting forms.", "total_charge": 0, "method": {"search": "A learned potential (OrbMol-v2), with a correction for the solvent that we fitted to DFT, searched at random for the complexes, intermediates and saddles, with protons passing directly or by way of the other molecules. It kept only paths on which the named etchant breaks the named bond, though a water may bind the centre too, and which leave the cluster's other bonds whole. So an attack by another of the molecules, on another bond or on a capping group may be faster. Most of that search ran on a quicker network that we taught to copy the potential, which then refined the lowest. All structures are closed shells, so no path by way of radicals, or of the solid's own electrons and holes, was searched.", "structures_and_vibrations": "B3LYP-D4 in PySCF, in a C-PCM continuum of water with SMD's radii (but at least 2 Å for metals), then converged the lowest candidates, followed each saddle downhill to both its ends by relaxations in short steps, and gave the vibrations, by differences of its forces. Its basis is def2-SVP on H to F, and def2-TZVP on heavier atoms without the main groups' f functions, with diffuse functions on N, chalcogens and halogens. Every structure, vibration and energy here is from DFT or beyond. ", "energies": "Final energies are single points by PySCF, in the def2-TZVPD basis with density fitting, in SMD's continuum of water at 25 °C, with SMD18's radii for Br and I and at least 2 Å for each metal. Elements past Kr have def2's scalar-relativistic core potentials, and there is no other relativity, no spin–orbit coupling and no counterpoise correction. The second continuum is C-PCM, with 1.2 times the van der Waals radii (1.32 Å for H, and at least 2.4 Å for metals) and no surface tensions. The values in a vacuum are on the same structures. There most ions with two or more negative charges don't bind their last electrons, which only the basis holds in. CCSD(T) is a composite estimate of its basis limit in a vacuum, with ωB97M-V's solvation energy added: Hartree–Fock in quadruple zeta, MP2's correlation extrapolated from triple and quadruple zeta (both by PySCF), and Psi4's DLPNO-CCSD(T) less its local MP2 in triple zeta, with its normal cut-offs, but for a tight one on pairs and looser ones on triples. The bases are jun-cc-pV(n+d)Z for H, B to F and Al to Cl, cc-pwCVnZ for the d block, and aug-cc-pwCVnZ less its highest diffuse shell for the heavier p block, with core potentials from Cu on. The d block's outer cores and the heavier p block's d shells are correlated, and other cores are frozen. On 14 small reactions of ours, the local approximation was 0.014 eV (0.6% of their mean size) from canonical CCSD(T) on average, and at most 0.04 eV (3%), and bound every complex a little too weakly.", "charges_and_bond_orders": "Charges, Wiberg's bond orders (both in intrinsic atomic orbitals) and frontier levels are ωB97M-V's in SMD. Atoms are numbered by their lines in that point's own structure, and angles are in degrees.", "free_energies": "A free energy adds to each method's energy the zero-point and thermal terms of a rigid rotor and harmonic oscillator, with Grimme's free-rotor entropy for soft modes, at 1 mol/L. Each state is the lowest arrangement that was found for it, with no symmetry number or entropy of conformers, so values are for one bond. Changes of conformer and of hydrogen bonds, the moves of protons away from an intermediate's centre or within the reactants' and products' complexes, and a metal's uptake of water are all taken to be fast.", "barriers_and_rates": "The barrier is the largest rise in free energy along the path, from the separate reactants, their complex, or any intermediate that is reached before that rise's top. B3LYP-D4, with estimated thermal terms, judges which minima off the path are so reached. But where such a minimum seemed deep enough to raise the barrier, and its way in lay within about 30 kJ/mol of that top, ωB97M-V at 25 °C settles it for all methods. Every method's barrier is along the path that is lowest by ωB97M-V, which needn't be its own lowest. Rates are Eyring's, with no tunnelling or recrossing. The continuum is that of pure water at 25 °C at every temperature, which is a rough stand-in for a hot or concentrated bath, and its own entropy is counted in the energy. Bringing molecules together costs a gas's entropy here, so a barrier from the separate reactants probably grows too fast with temperature, by roughly 15 kJ/mol in 100 K, and these rates give no reliable activation energy."}, "known_errors": "These calculations missed their check against measurements, in every method. On 31 measured rates of molecules in water, ωB97M-V's barriers are 13 kJ/mol (17%) off on average, which is over a hundredfold in rate. It orders 49 of 53 clearly different pairs of molecules' rates rightly, but its differences are about as far off as the measured ones are large. Against 19 etch rates of Si, Ge and their compounds, each taken as one site's barrier, it's 27 kJ/mol (30%) off, and orders only 16 of 21 clear pairs rightly, so it doesn't predict selectivities. Its 22 activation energies are 30 kJ/mol (51%) too low on average. No molecule tested an oxidation, fluoride's attack on Si, or any bond of Si or Ge but Si–O, and nothing tested HfO₂, ZrO₂, a low-k film or any III–V compound but AlN. For Si–Si and Si–H bonds, ωB97M-V's barriers are 4 kJ/mol (5%) off on average against five etch rates of silicon, in baths with no oxidant. In our oxidations by peroxides, ωB97M-V is on average 14 kJ/mol (about 12% of the barrier) above CCSD(T) at 100 highest saddles whose O–O is over 1.7 Å, by up to 49, but on average level with it at 292 shorter ones. So a barrier with a long O–O is probably too high, and its choice between two mechanisms with unlike O–O lengths is unreliable. The products' complex is the lowest oxidised form that was found, which may lie further steps beyond the last saddle. In our own tests, three new searches in place of the one, with an earlier and less thorough way of following them up, moved 102 barriers by 4 kJ/mol (6%) on average, 13 of them by over 10, and by at most 26. Converging and vibrating the structures again in a triple-zeta basis on every atom moved 21 smaller cases' barriers by 1.2 kJ/mol (1.4%) on average, and by at most 4. The forces leave out the grid's response. Adding it, on a finer grid, moved 34 structures' free energies by 0.3 kJ/mol on average (0.4% of a typical barrier), and by at most 3.", "separate_reactants": {"about": "The zero of every level is the cluster alone at 1 mol/L, and the etchant together with its waters at 1 mol/L, each in the continuum.", "cluster": {"centre": "Si2", "centre's_charge": 1.6, "centre's_neighbours": [{"atoms": "Si2–Si5", "group": "SiH₃, which leaves", "length_ang": 2.335, "bond_order": 0.92, "charge": 0.32}, {"atoms": "Si2–O1", "group": "OH", "length_ang": 1.631, "bond_order": 0.79, "charge": -0.91, "hydrogen_bonds_accepted": 0, "angle_from_the_leaving_atom": 110}, {"atoms": "Si2–O3", "group": "OH", "length_ang": 1.639, "bond_order": 0.76, "charge": -0.91, "hydrogen_bonds_accepted": 0, "angle_from_the_leaving_atom": 116}, {"atoms": "Si2–F4", "group": "F", "length_ang": 1.628, "bond_order": 0.6, "charge": -0.59, "hydrogen_bonds_accepted": 0, "angle_from_the_leaving_atom": 108}], "highest_filled_eV": -10.541, "lowest_empty_eV": 0.741}, "etchant_with_its_waters": {"molecules": "H₂O₂ + 3 H₂O", "highest_filled_eV": -10.452}}, "mechanism": "oxidation in several steps", "lowest_path_found": [{"point": "the reactants' complex", "molecules": "Si₂H₅O₂F + H₂O₂ + 3 H₂O", "free_energy_at_25_C_kJ_per_mol": {"ωB97M-V": 17.4, "PBE0-D3(BJ)": 11.2, "r²SCAN-D4": 9.4, "LC-ωPBE-D3(BJ)": 17.5, "CCSD(T)": 21.0, "ωB97M-V in C-PCM": 18.2}, "energy_without_thermal_terms_by_ωB97M-V_kJ_per_mol": -42.8, "centre": "Si2", "centre's_charge": 1.6, "centre's_neighbours": [{"atoms": "Si2–Si5", "group": "SiH₃, which leaves", "length_ang": 2.341, "bond_order": 0.9, "charge": 0.28}, {"atoms": "Si2–O1", "group": "OH", "length_ang": 1.636, "bond_order": 0.76, "charge": -0.91, "hydrogen_bonds_accepted": 1, "angle_from_the_leaving_atom": 112}, {"atoms": "Si2–O3", "group": "OH", "length_ang": 1.628, "bond_order": 0.79, "charge": -0.93, "hydrogen_bonds_accepted": 0, "angle_from_the_leaving_atom": 114}, {"atoms": "Si2–F4", "group": "F", "length_ang": 1.625, "bond_order": 0.61, "charge": -0.59, "hydrogen_bonds_accepted": 0, "angle_from_the_leaving_atom": 109}]}, {"point": "saddle 1", "what": "Between the two ends of its descents, Si2–O7 forms and H17 moves from O7 to O10.", "unstable_mode_per_cm": "325i", "that_mode_mostly_changes": ["O10–H17", "O7–H17"], "free_energy_at_25_C_kJ_per_mol": {"ωB97M-V": 46.4, "PBE0-D3(BJ)": 44.2, "r²SCAN-D4": 33.5, "LC-ωPBE-D3(BJ)": 47.1, "CCSD(T)": 56.8, "ωB97M-V in C-PCM": 45.5}, "energy_without_thermal_terms_by_ωB97M-V_kJ_per_mol": -14.0, "note": "By ωB97M-V, with the thermal terms, it lies under a neighbouring minimum, and so is no barrier from that side.", "centre": "Si2", "centre's_charge": 1.54, "centre's_neighbours": [{"atoms": "Si2–Si5", "group": "SiH₃, which leaves", "length_ang": 2.345, "bond_order": 0.89, "charge": 0.3}, {"atoms": "Si2–O1", "group": "OH", "length_ang": 1.673, "bond_order": 0.7, "charge": -0.88, "hydrogen_bonds_accepted": 1, "angle_from_the_leaving_atom": 121}, {"atoms": "Si2–O3", "group": "OH", "length_ang": 1.685, "bond_order": 0.68, "charge": -0.87, "hydrogen_bonds_accepted": 1, "angle_from_the_leaving_atom": 120}, {"atoms": "Si2–F4", "group": "F", "length_ang": 1.701, "bond_order": 0.51, "charge": -0.64, "hydrogen_bonds_accepted": 0, "angle_from_the_leaving_atom": 94}, {"atoms": "Si2–O7", "group": "OH(O)", "length_ang": 1.971, "bond_order": 0.35, "charge": -0.42, "hydrogen_bonds_accepted": 0, "angle_from_the_leaving_atom": 89}], "other_changing_bonds": [{"atoms": "O7–H17", "length_ang": 1.164, "bond_order": 0.46}, {"atoms": "O10–H17", "length_ang": 1.26, "bond_order": 0.37}]}, {"point": "intermediate 1", "what": "an adduct", "molecules": "Si₂H₆O₄F⁻ + H₃O⁺ + 2 H₂O", "free_energy_at_25_C_kJ_per_mol": {"ωB97M-V": 52.6, "PBE0-D3(BJ)": 49.9, "r²SCAN-D4": 38.8, "LC-ωPBE-D3(BJ)": 53.8, "CCSD(T)": 63.2, "ωB97M-V in C-PCM": 56.1}, "energy_without_thermal_terms_by_ωB97M-V_kJ_per_mol": -16.1, "centre": "Si2", "centre's_charge": 1.55, "centre's_neighbours": [{"atoms": "Si2–Si5", "group": "SiH₃, which leaves", "length_ang": 2.35, "bond_order": 0.88, "charge": 0.28}, {"atoms": "Si2–O1", "group": "OH", "length_ang": 1.694, "bond_order": 0.67, "charge": -0.87, "hydrogen_bonds_accepted": 1, "angle_from_the_leaving_atom": 120}, {"atoms": "Si2–O3", "group": "OH", "length_ang": 1.687, "bond_order": 0.68, "charge": -0.87, "hydrogen_bonds_accepted": 1, "angle_from_the_leaving_atom": 122}, {"atoms": "Si2–F4", "group": "F", "length_ang": 1.732, "bond_order": 0.48, "charge": -0.65, "hydrogen_bonds_accepted": 0, "angle_from_the_leaving_atom": 91}, {"atoms": "Si2–O7", "group": "O(O)", "length_ang": 1.856, "bond_order": 0.44, "charge": -0.51, "hydrogen_bonds_accepted": 1, "angle_from_the_leaving_atom": 92}]}, {"point": "saddle 2", "what": "Between the two ends of its descents, Si5–O7 forms, Si2–Si5 breaks, O6–O7 breaks and H17 moves from O8 to O6.", "unstable_mode_per_cm": "474i", "that_mode_mostly_changes": ["O6–O7", "Si5–O7"], "free_energy_at_25_C_kJ_per_mol": {"ωB97M-V": 82.1, "PBE0-D3(BJ)": 66.4, "r²SCAN-D4": 30.6, "LC-ωPBE-D3(BJ)": 102.1, "CCSD(T)": 82.8, "ωB97M-V in C-PCM": 87.7}, "energy_without_thermal_terms_by_ωB97M-V_kJ_per_mol": 23.5, "centre": "Si2", "centre's_charge": 1.67, "centre's_neighbours": [{"atoms": "Si2–Si5", "group": "SiH₃, which leaves", "length_ang": 2.445, "bond_order": 0.65, "charge": 0.32}, {"atoms": "Si2–O1", "group": "OH", "length_ang": 1.672, "bond_order": 0.71, "charge": -0.92, "hydrogen_bonds_accepted": 0, "angle_from_the_leaving_atom": 127}, {"atoms": "Si2–O3", "group": "OH", "length_ang": 1.683, "bond_order": 0.66, "charge": -0.88, "hydrogen_bonds_accepted": 1, "angle_from_the_leaving_atom": 120}, {"atoms": "Si2–F4", "group": "F", "length_ang": 1.694, "bond_order": 0.49, "charge": -0.64, "hydrogen_bonds_accepted": 0, "angle_from_the_leaving_atom": 87}, {"atoms": "Si2–O7", "group": "O(O)", "length_ang": 1.72, "bond_order": 0.61, "charge": -0.59, "hydrogen_bonds_accepted": 0, "angle_from_the_leaving_atom": 71}], "other_changing_bonds": [{"atoms": "Si5–O7", "length_ang": 2.493, "bond_order": 0.19}, {"atoms": "O6–O7", "length_ang": 1.656, "bond_order": 0.74}, {"atoms": "O6–H17", "length_ang": 1.493, "bond_order": 0.2}, {"atoms": "O8–H17", "length_ang": 1.041, "bond_order": 0.63}]}, {"point": "the products' complex", "molecules": "Si₂H₅O₃F + 4 H₂O", "free_energy_at_25_C_kJ_per_mol": {"ωB97M-V": -535.3, "PBE0-D3(BJ)": -517.5, "r²SCAN-D4": -533.4, "LC-ωPBE-D3(BJ)": -523.7, "CCSD(T)": -541.9, "ωB97M-V in C-PCM": -539.6}, "energy_without_thermal_terms_by_ωB97M-V_kJ_per_mol": -598.4, "centre": "Si2", "centre's_charge": 2.0, "centre's_neighbours": [{"atoms": "Si2–Si5", "group": "SiH₃(O), which leaves", "length_ang": 3.144, "bond_order": 0, "charge": 1.05}, {"atoms": "Si2–O1", "group": "OH", "length_ang": 1.614, "bond_order": 0.8, "charge": -0.94, "hydrogen_bonds_accepted": 0}, {"atoms": "Si2–O3", "group": "OH", "length_ang": 1.623, "bond_order": 0.77, "charge": -0.92, "hydrogen_bonds_accepted": 1}, {"atoms": "Si2–F4", "group": "F", "length_ang": 1.609, "bond_order": 0.62, "charge": -0.59, "hydrogen_bonds_accepted": 0}, {"atoms": "Si2–O7", "group": "O(Si)", "length_ang": 1.615, "bond_order": 0.73, "charge": -1.02, "hydrogen_bonds_accepted": 0}]}], "barrier": {"at_25_C_kJ_per_mol": {"ωB97M-V": 82.1, "PBE0-D3(BJ)": 66.4, "r²SCAN-D4": 38.8, "LC-ωPBE-D3(BJ)": 102.1, "CCSD(T)": 82.8, "ωB97M-V in C-PCM": 87.7}, "range_over_the_methods_kJ_per_mol": 63.3, "that_range_as_percent_of_ωB97M-V's_barrier": 77, "by_ωB97M-V_it_runs": "from the separate reactants to saddle 2", "its_parts_by_ωB97M-V_kJ_per_mol": {"energy_in_a_vacuum": 3.0, "the_continuum": 20.6, "zero_point_energy": 3.7, "thermal_enthalpy": -3.2, "minus_T_times_entropy": 58.1}, "the_same_rise_by_the_structures'_B3LYP-D4_kJ_per_mol": 66.9}, "rates": [{"celsius": 25, "barrier_by_ωB97M-V_kJ_per_mol": 82.1, "log10_of_the_rate_per_second_with_1_mol_per_L_of_etchant": {"ωB97M-V": -1.6, "PBE0-D3(BJ)": 1.2, "r²SCAN-D4": 6.0, "LC-ωPBE-D3(BJ)": -5.1, "CCSD(T)": -1.7, "ωB97M-V in C-PCM": -2.6}, "log10_of_the_dilute_rate_constant_from_the_separate_reactants_by_ωB97M-V_L_per_mol_s": -1.6}, {"celsius": 80, "barrier_by_ωB97M-V_kJ_per_mol": 93.4, "log10_of_the_rate_per_second_with_1_mol_per_L_of_etchant": {"ωB97M-V": -1.0, "PBE0-D3(BJ)": 1.4, "r²SCAN-D4": 5.4, "LC-ωPBE-D3(BJ)": -3.9, "CCSD(T)": -1.1, "ωB97M-V in C-PCM": -1.8}}], "net_reaction": {"about": "That bond's reaction with the neutral reagent, between separate molecules in the continuum with no explicit water, each at 1 mol/L but for water, which is pure. The path's own products may differ from these, as by taking up water. Against eight measured equilibria, ωB97M-V's net reactions are 28 kJ/mol (109%) too favourable for the four in which HF replaces a borate's OH, and 6 (47%) off on average for the rest.", "smiles": "OO + O[Si](O)(F)[SiH3] >> O + O[Si](O)(F)O[SiH3]", "free_energy_at_25_C_kJ_per_mol": {"ωB97M-V": -544.1, "PBE0-D3(BJ)": -519.2, "r²SCAN-D4": -534.8, "LC-ωPBE-D3(BJ)": -532.6, "CCSD(T)": -556.0, "ωB97M-V in C-PCM": -546.6}, "energy_without_thermal_terms_by_ωB97M-V_kJ_per_mol": -560.6}, "other_saddles_or_held_points": {"about": "These are the structures' own B3LYP-D4 energies, with no thermal terms, above the reactants' complex. None is on the paths above.", "list": [{"between": ["intermediate 1", "an adduct"], "is_a_saddle": true, "energy_kJ_per_mol": 55.2, "changing_bonds_ang": ["O–H 1.56", "O–H 1.19", "O–H 1.02", "O–H 1.23"]}, {"between": ["the products' complex", "an adduct"], "is_a_saddle": true, "energy_kJ_per_mol": 70.1, "changing_bonds_ang": ["Si–Si 2.43", "O–H 1.41", "Si–O 2.52", "O–O 1.66", "O–H 1.48", "O–H 1.07", "O–H 1.05"]}]}, "starts_in_the_search": 8603, "series": ["Si–SiH₃, with OH or F on the centre, in which what changes is the number of F groups on the centre", "Si(OH)₂F–SiH₃ with each etchant"], "structures_ang": {"the separate cluster": ["O 0.331 1.494 -1.264", "Si 0.464 0.542 0.054", "O 1.952 -0.144 0.024", "F 0.404 1.480 1.383", "Si -1.332 -0.949 0.129", "H 1.057 2.082 -1.532", "H 2.245 -0.704 0.761", "H -2.608 -0.197 0.234", "H -1.338 -1.775 -1.104", "H -1.175 -1.828 1.315"], "the reactants' complex": ["O -0.377 0.555 -1.645", "Si 1.178 0.082 -1.459", "O 1.285 -1.533 -1.639", "F 2.027 0.649 -2.723", "Si 2.130 0.896 0.519", "O -1.878 -1.206 0.689", "O -2.320 -1.109 -0.677", "O -1.210 2.743 -0.479", "O 0.138 -2.999 0.333", "O -1.603 1.326 1.799", "H -0.668 1.445 -1.265", "H 0.889 -2.116 -0.942", "H 1.924 2.362 0.634", "H 3.587 0.603 0.542", "H 1.484 0.223 1.675", "H -1.150 -1.881 0.643", "H -1.655 -0.491 -1.079", "H -1.335 2.327 0.414", "H -0.515 3.408 -0.360", "H -0.175 -3.881 0.072", "H 0.724 -3.150 1.093", "H -1.626 0.409 1.440", "H -0.854 1.338 2.414"], "saddle 1": ["O -0.057 0.777 -1.445", "Si -0.878 -0.529 -0.798", "O -1.562 -0.329 0.728", "F -2.329 -0.212 -1.628", "Si -0.654 -2.683 -1.697", "O 0.644 -1.861 1.149", "O 0.801 -0.795 0.201", "O 1.958 2.527 -0.701", "O -0.639 1.540 2.576", "O 1.747 1.022 1.496", "H -0.566 1.264 -2.112", "H -2.532 -0.321 0.740", "H -1.053 -2.670 -3.132", "H 0.725 -3.230 -1.617", "H -1.567 -3.631 -1.000", "H -0.172 -1.597 1.624", "H 1.270 0.074 0.816", "H 1.290 1.905 -1.073", "H 2.767 2.368 -1.210", "H -1.022 2.407 2.374", "H -1.057 0.918 1.936", "H 0.939 1.356 1.980", "H 1.947 1.700 0.793"], "intermediate 1": ["O -0.012 0.568 -1.541", "Si -0.909 -0.579 -0.675", "O -1.634 -0.089 0.767", "F -2.338 -0.227 -1.587", "Si -0.948 -2.812 -1.406", "O 1.679 -1.340 -0.458", "O 0.598 -0.865 0.370", "O 1.643 2.465 -0.461", "O -0.715 1.605 2.718", "O 1.568 1.054 1.681", "H -0.472 0.928 -2.314", "H -2.574 0.123 0.662", "H -0.430 -2.927 -2.800", "H -0.158 -3.750 -0.563", "H -2.346 -3.331 -1.437", "H 1.835 -0.590 -1.064", "H 1.203 0.209 1.186", "H 1.073 1.814 -0.944", "H 2.497 2.459 -0.922", "H -1.134 0.976 2.078", "H -0.869 1.225 3.597", "H 0.749 1.370 2.205", "H 1.696 1.714 0.908"], "saddle 2": ["O -2.829 -1.598 -0.337", "Si -1.952 -0.311 0.270", "O -1.838 0.967 -0.819", "F -3.301 0.296 1.096", "Si -0.742 -0.209 2.393", "O 0.001 -1.481 -1.481", "O -0.366 -0.934 0.038", "O 1.883 0.192 -1.700", "O 3.249 -0.011 0.508", "O 0.425 2.271 -1.469", "H -2.293 -2.217 -0.855", "H -2.617 1.542 -0.864", "H -1.069 1.113 3.006", "H -1.322 -1.259 3.280", "H 0.736 -0.350 2.464", "H 0.329 -2.365 -1.238", "H 1.154 -0.550 -1.659", "H -0.428 1.843 -1.190", "H 2.438 0.099 -0.855", "H 2.631 -0.189 1.237", "H 3.865 -0.762 0.515", "H 1.358 1.078 -1.614", "H 0.690 2.834 -0.725"], "the products' complex": ["O -2.279 -0.310 -0.190", "Si -1.646 0.702 0.897", "O -0.544 1.725 0.287", "F -2.889 1.555 1.457", "Si -0.212 -1.341 2.809", "O -0.570 -1.906 -1.410", "O -0.998 -0.033 2.181", "O -0.350 1.860 -2.335", "O 1.460 -0.181 -2.014", "O 2.156 0.941 0.368", "H -1.657 -0.936 -0.669", "H -0.520 1.868 -0.708", "H 1.250 -1.121 2.708", "H -0.608 -1.477 4.228", "H -0.587 -2.559 2.053", "H -0.242 -2.581 -0.797", "H 0.351 1.168 -2.404", "H 1.237 1.262 0.503", "H 0.053 2.672 -2.679", "H 2.207 -0.430 -2.579", "H 1.849 0.154 -1.165", "H 2.317 0.323 1.097", "H 0.220 -1.354 -1.639"]}, "run_times": ["search by a learned potential (OrbMol-v2) plus a model of solvation, 3 runs (11 to 23 atoms): 97 to 1,613 s each on 16 vCPUs (AMD EPYC).", "convergence of saddles, with the descents to their ends, by B3LYP-D4 in C-PCM water, in PySCF, 5 runs (23 atoms): 443 to 1,090 s each on 8 vCPUs (AMD EPYC, Intel Xeon).", "relaxation of the lowest candidates by B3LYP-D4 in C-PCM water, in PySCF, 3 runs (23 atoms): 299 to 402 s each on 8 vCPUs (AMD EPYC, Intel Xeon).", "vibrations by B3LYP-D4 in C-PCM water, in PySCF, 5 runs (23 atoms): 458 to 531 s each on 16 vCPUs (AMD EPYC, Intel Xeon).", "def2-TZVPD single points in PySCF, in four functionals in SMD water, and in ωB97M-V also in C-PCM and a vacuum, 13 runs (3 to 23 atoms): 18 to 946 s each on 4 vCPUs (AMD EPYC, Intel Xeon).", "search by a learned potential (OrbMol-v2) plus a model of solvation, 3 runs (3 to 10 atoms): 10 to 263 s each on 4 vCPUs (AMD EPYC).", "relaxation of the lowest candidates by B3LYP-D4 in C-PCM water, in PySCF, 5 runs (3 to 13 atoms): 17 to 236 s each on 4 vCPUs (AMD EPYC).", "vibrations by B3LYP-D4 in C-PCM water, in PySCF, 5 runs (3 to 13 atoms): 7 to 245 s each on 4 vCPUs (AMD EPYC, Intel Xeon)."]}